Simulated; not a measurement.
{"formula": "TiCu5", "space_group": "Cmmm", "property": "orbital make-up of the electronic states", "method": {"name": "r²SCAN, with Löwdin's projections of the states", "program": "our DFT code", "known_error": "In our tests on 61 crystals, our DFT code and VASP agreed within 0.05 eV on a centre and 1 point on a share nine times in ten, but another choice of orbitals often changes a share by 10 to 60% of itself, and typically moves a centre by 0.1 eV, or by 0.3 for an early metal's d and 0.7 for a metal's p."}, "notes": ["Our DFT code projects the states on free atoms' orbitals, made orthogonal by Löwdin's method, and our own script averages over energy, so counts and shares are approximate.", "A shell's centre is the mean energy of the middle 80% of its filled states, over all its element's atoms, and its marks are the means around their 10% and 90% points. Its count includes its share of the bonds, so a formally empty shell has one too.", "Energies are from the Fermi level, and states are counted down to −12 eV, or −17 for Ti 3d. A shell may have gaps between its marks, so its centre is a mean and needn't be a level. Weight in a distant band can pull a mark far out, and the centre too.", "Densities of states are of both spins, and are converged to about 5%, except beside narrow peaks and in dips. Those at the Fermi level are averaged over about 0.1 eV, so beside a steep edge they take in its tail.", "The rest of the states lies in shells that aren't named, such as most elements' outer s, or in no orbital, as between the atoms. Most metals' empty p shells aren't projected on, so their neighbours' counts and shares take in part of that weight."], "values": {"filled_shells": {"Ti 3d": {"electrons_per_atom": 3.0, "centre_eV": -2.29, "lower_mark_eV": -5.0, "upper_mark_eV": -0.1}, "Cu 3d": {"electrons_per_atom": 9.7, "centre_eV": -3.32, "lower_mark_eV": -4.6, "upper_mark_eV": -2.2}}, "states_at_the_fermi_level_per_eV_per_atom": 0.72, "mean_states_per_eV_per_atom_in_ranges_from_the_fermi_level": {"−1.5 to 0 eV": 0.47, "−0.3 to 0 eV": 0.64, "0 to 0.3 eV": 0.75, "0 to 1.5 eV": 0.68}, "shares_at_the_fermi_level_percent": {"Ti 3d": 55, "Cu 3d": 21, "the rest": 25}, "states_at_the_fermi_level_per_eV_per_atom_of_its_element": {"Ti 3d": 2.35, "Cu 3d": 0.18}}, "structure": {"cell": {"a": 3.769, "b": 10.865, "c": 3.618}, "sites": [["Ti", "2a", 0, 0, 0], ["Cu", "2c", 0.5, 0, 0.5], ["Cu", "4i", 0, 0.3314, 0], ["Cu", "4j", 0, 0.1703, 0.5]], "relaxed_in": "r²SCAN", "starting_structure": "a calculated one from the Alexandria database"}, "ground_state": {"method": "r²SCAN", "program": "our DFT code", "energy_above_hull_meV_per_atom": 92, "magnetic_order": "none"}, "notes_on_the_results": {"notes": ["Within 1.5 eV of the Fermi level the density of states, per eV and atom and averaged over about 0.1 eV, is highest (0.79) at +0.30 eV. Within 1.5 eV of the Fermi level it is lowest (0.30) at −1.05 eV.", "The remaining notes are on the crystal's structure and ground state.", "Another structure of this formula, one built by analogy with a form of ZrCu₅, in space group F-43m, lies 31 meV per atom below the crystal."]}, "run_times": {"this_property": ["Our DFT code, r²SCAN single point with density of states (6 atoms, 10×10×10 k-mesh, 18×18×18 k-mesh for the density of states): 12 s on 16 vCPUs (AMD EPYC)."]}}